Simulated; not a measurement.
{"film": "amorphous SiBCN with 8% H", "guest": "Mn", "charge": "0", "method": "Plane-wave PAW DFT in our DFT code, at Γ, in fixed periodic cells with one added atom of the guest. Many starts were proposed by a learned potential, and r²SCAN found every structure here, with a cutoff of 330 eV, coarse grids and a held total spin. Energies are single points at those structures, with a free spin and the program's search for lower electronic states, in r²SCAN, r²SCAN+rVV10 and PBEsol at 570 eV, and in HSE06 and DD-PBE0 at 510 eV. (The cutoffs are smooth, and the program's warnings quote their upper ends, 10% higher.) Another method may prefer another site, spin or path than r²SCAN's. DD-PBE0 is PBE0 with 1/ε∞ of exact exchange, here 0.27. A full shell with a wide gap was tested for a magnetic state only in r²SCAN. There is no spin–orbit coupling, and no thermal or zero-point term. A cell's highest filled and lowest empty Kohn–Sham levels are given where they lie at the guest, shifted for its images, which can put them outside the gap.", "cells": "The film is modelled by 5 periodic cells, with no surface, which were chosen from 12 for a low energy and a wide gap. Each was built from chosen groups, with no dangling bond, by Wooten, Winer and Weaire's bond switching on our own rough springs, at a chosen 2.3 g/cm³, so its chemistry is assumed, and a deposited film has more defects. The learned potential PET-MAD-S 1.6 then relaxed each, with or without a brief anneal, and kept whichever of 20 or more local disturbances lowered it, and r²SCAN+rVV10 relaxed it to zero stress. This record uses 3 of them. Once relaxed, the first has a threefold Si, a twofold B and two threefold C, and the second a twofold N.", "check_against_measurements": "This film and charge haven't been checked. In the method's main check, which it missed, singly charged ions' barriers in SiO₂ and As₂Se₃ were about a quarter too low. Six looser comparisons were from 56% too low to 31% too high, and four disputed or doubtful measurements were missed by factors of 2 to 9.", "known_errors": "Cells' barriers scatter by a median 21% of their mean. A missed chain leaves a barrier too high, and a missed site too low. Searched twice as hard from another seed, 11 barriers under 2.8 eV moved by a mean of 7% (37% at worst). Higher ones are usually too high: 11 moved by a mean of 12% (39% at worst), mostly downwards. The RPA, at r²SCAN's structures, differed from 113 full shells' barriers by a mean of 4%, and VASP's r²SCAN from 14 barriers by 1%. In cells four times as large, 9 barriers at charge +1 moved by a mean of 1.4%, and 3 other saddles weren't found again. Real films have rarer and deeper traps, and other defects, than a few small cells do.", "film_alone": {"atoms_in_a_cell": {"Si": 28, "B": 24, "N": 54, "C": 8, "H": 10}, "density_g_per_cm3": 2.4, "r²SCAN_permittivity_at_Γ_as_a_median_of_three_cells": {"static": 6.78, "optical": 3.76}, "gap_at_Γ_eV": {"r²SCAN": 2.57, "r²SCAN+rVV10": 2.55, "PBEsol": 2.1, "HSE06": 3.32, "DD-PBE0": 4.23}, "flaws_summed_over_these_cells": {"Si with 3 bonds": 1, "Si with 5 bonds": 1, "B with 2 bonds": 1, "N with 4 bonds": 4, "C with 3 bonds": 2, "N with 2 bonds": 1, "B with 4 bonds": 2}}, "definitions": "A cell's barrier is the highest top on the lowest chain of hops found that takes the guest from its lowest site to a site at least 10 Å away, and counts from the lowest site. The search, in r²SCAN, pulled the guest from the low sites in many directions, ran elastic bands between some of them, converged the saddles that mattered, and relaxed to both sides of each. The other methods were run only at the first site and r²SCAN's one or two highest tops, so they can miss their own highest. It's that atom's own barrier, with no field and no other defect. The charge is the whole cell's, and the barrier has no correction for its images. The film's strain energy is that of its atoms as they stand, with the guest taken away, over the untouched film. Its lasting change compares the last site with the first, each emptied and relaxed. Two of the film's atoms count as bonded up to 0.33 Å over their covalent radii's sum, unless both are Si, Ge, B or P and they share two or more N, O or C neighbours. A bond is listed as broken or made only if their distance also changes by over 0.5 Å, and a metal's contacts with metals, Si or Ge aren't listed.", "this_charge's_mean_energy_over_the_stablest_at_mid-gap_eV": {"r²SCAN": 0.0, "HSE06": 0.0}, "mean_barrier_eV": {"r²SCAN": 2.93, "r²SCAN+rVV10": 2.92, "PBEsol": 2.72, "HSE06": 2.89, "DD-PBE0": 2.92}, "methods_spread_percent_of_r²SCAN's": 7, "methods_agree_on_the_cells'_order": false, "rates": {"about": "log₁₀ of the rate a second of such a move, from each method's mean barrier, with an assumed prefactor of 10¹³ a second, no field, and the film and the charge unchanged. An error of 0.2 eV is 1.5 powers of ten at 400 °C.", "100 °C": {"r²SCAN": -26.6, "r²SCAN+rVV10": -26.4, "PBEsol": -23.7, "HSE06": -26.0, "DD-PBE0": -26.4, "r²SCAN's_slowest_and_fastest_cells": [-27.8, -24.7]}, "400 °C": {"r²SCAN": -8.9, "r²SCAN+rVV10": -8.9, "PBEsol": -7.4, "HSE06": -8.6, "DD-PBE0": -8.9, "r²SCAN's_slowest_and_fastest_cells": [-9.6, -7.9]}}, "by_cell": {"cell 1": {"search": "11 paths that a learned potential proposed, 265 pulls (63 of them drawing together atoms of the film that had lost a bond) and 11 bands met 113 sites and 40 converged saddles, in 14,054 force calls, of which the last 7,820 gained little or nothing.", "barrier_eV": {"r²SCAN": 2.96, "r²SCAN+rVV10": 2.92, "PBEsol": 2.82, "HSE06": 2.85, "DD-PBE0": 2.89}, "r²SCAN": {"lowest_site": {"film's_bonds_changed": {"broken": {"Si–N": 4}, "made": {"Si–C": 1, "Si–N": 2}}, "neighbours_Å": "N 2.01, N 2.06, N 2.15, N 2.16, Si 2.67", "guest's_Bader_charge_e": 1.34, "cell's_moment_μB": 5.0, "guest's_Hirshfeld_moment_μB": 4.2, "highest_filled_level": {"over_the_film's_valence_edge_eV": 0.49, "share_on_the_guest": 0.36}, "film's_strain_energy_eV": 4.17, "atoms_within_3.6_Å_of_the_guest_xyz": "N 0.80 -1.52 1.04; N 0.23 0.89 -1.85; N -1.67 1.30 0.38; N 1.09 1.56 1.03; H 1.28 1.05 1.88; Si -1.62 -1.78 -1.14; Si -0.53 2.39 1.13; Si -0.72 -0.17 -2.65; H 1.76 -1.52 -1.50; B -0.11 -2.52 1.35; N 2.41 -0.75 -1.52; Si 1.88 0.73 -2.16; N -0.81 -3.08 0.11; Si 2.34 -1.67 1.73; H -0.45 -0.68 3.26; N -0.12 0.27 3.38; Si 2.62 2.19 0.37; C -3.26 -1.27 -0.39; Si -2.97 1.86 -0.63; N 2.53 2.14 -1.35"}, "highest_top": {"distance_from_the_lowest_site_Å": 7.2, "film's_bonds_changed_since_then": {"made": {"B–N": 1}}, "neighbours_Å": "N 2.13, N 2.37, N 2.38, Si 2.66, B 2.81", "guest's_Bader_charge_e": 1.36, "cell's_moment_μB": 5.0, "guest's_Hirshfeld_moment_μB": 4.62, "lowest_empty_level": {"over_the_film's_valence_edge_eV": 1.48, "share_on_the_guest": 0.81}, "film's_strain_energy_eV": 4.66, "atoms_within_3.6_Å_of_the_guest_xyz": "N 1.13 0.84 -1.61; N -1.87 1.45 -0.09; N -1.02 -0.48 -2.10; H -0.48 0.66 2.47; Si -2.41 -0.04 -1.11; N -1.47 0.63 2.22; B 2.36 -1.07 1.07; N 2.72 -0.80 -0.22; B -2.04 1.67 1.40; Si 2.74 0.84 -0.93; Si 0.62 -0.31 -3.08; N -2.66 -1.71 -0.41; C 1.81 -1.26 2.37; B -1.66 2.76 -0.83; Si 0.64 2.26 -2.40; N 2.73 1.94 0.43; N -0.90 2.83 -2.03"}, "hops": [{"top_eV": 2.72, "neighbours_at_the_top_Å": "N 2.00, N 2.02, N 2.23, N 2.59, Si 2.94", "next_site_eV": 2.04, "neighbours_there_Å": "N 2.20, N 2.27, N 2.29, N 2.37, N 2.50", "guest_moves_Å": 3.9, "film's_largest_move_Å": 1.2, "lesser_sites_passed": 2}, {"top_eV": 2.84, "neighbours_at_the_top_Å": "N 2.06, N 2.15, N 2.49, B 2.59, N 2.67", "next_site_eV": 2.56, "neighbours_there_Å": "N 2.05, N 2.14, N 2.26, N 2.60", "guest_moves_Å": 3.6, "film's_largest_move_Å": 1.3, "lesser_sites_passed": 1}, {"top_eV": 2.96, "neighbours_at_the_top_Å": "N 2.13, N 2.37, N 2.38, Si 2.66, B 2.81", "next_site_eV": 1.73, "neighbours_there_Å": "N 2.08, N 2.21, C 2.23, Si 2.62", "guest_moves_Å": 3.1, "film's_largest_move_Å": 1.7, "lesser_sites_passed": 3}, {"top_eV": 2.27, "neighbours_at_the_top_Å": "N 2.29, C 2.31, N 2.39, B 2.46", "next_site_eV": 1.54, "neighbours_there_Å": "N 2.10, C 2.13, N 2.31", "guest_moves_Å": 0.3, "film's_largest_move_Å": 1.3, "lesser_sites_passed": 2}, {"top_eV": 2.07, "neighbours_at_the_top_Å": "N 2.04, C 2.14", "next_site_eV": 0.84, "neighbours_there_Å": "N 2.01, N 2.13, N 2.31", "guest_moves_Å": 3.9, "film's_largest_move_Å": 0.9}, {"top_eV": 1.83, "neighbours_at_the_top_Å": "N 1.98, N 2.42, B 2.75", "next_site_eV": 1.73, "neighbours_there_Å": "N 2.00, N 2.21, B 2.47, N 2.55", "guest_moves_Å": 2.6, "film's_largest_move_Å": 0.4, "lesser_sites_passed": 1}], "film's_bonds_changed_at_the_end": {"broken": {"Si–N": 1}, "made": {"Si–N": 1, "B–N": 2}}, "lasting_change_in_the_film_eV": 1.34}}, "cell 2": {"search": "9 paths that a learned potential proposed, 514 pulls (132 of them drawing together atoms of the film that had lost a bond) and 8 bands met 97 sites and 47 converged saddles, in 17,637 force calls, of which the last 7,340 gained little or nothing.", "barrier_eV": {"r²SCAN": 3.02, "r²SCAN+rVV10": 3.02, "PBEsol": 2.61, "HSE06": 3.09, "DD-PBE0": 3.12}, "r²SCAN": {"lowest_site": {"film's_bonds_changed": {"broken": {"Si–N": 3, "B–N": 1, "N–H": 1}, "made": {"Si–N": 2, "Si–B": 1, "B–N": 1, "N–H": 1}}, "neighbours_Å": "N 2.00, N 2.05, N 2.43, N 2.47", "guest's_Bader_charge_e": 1.37, "cell's_moment_μB": 5.0, "guest's_Hirshfeld_moment_μB": 4.56, "lowest_empty_level": {"over_the_film's_valence_edge_eV": 2.55, "share_on_the_guest": 0.52}, "film's_strain_energy_eV": 2.26, "atoms_within_3.6_Å_of_the_guest_xyz": "N 0.13 -1.61 1.17; N -1.18 1.53 -0.71; N 1.54 1.88 -0.05; N 1.89 -0.62 -1.46; H 0.71 2.39 -0.36; B 1.04 -2.61 0.72; H 1.48 -0.75 -2.39; Si 2.54 1.03 -1.26; Si -2.46 1.96 0.34; B 2.06 2.29 1.22; B -1.29 0.99 2.91; Si -0.95 -2.16 2.37; N -2.30 1.46 1.97; N 2.52 -2.31 0.67; Si -1.57 2.20 -2.23"}, "highest_top": {"distance_from_the_lowest_site_Å": 5.1, "film's_bonds_changed_since_then": {"made": {"Si–N": 1}}, "neighbours_Å": "N 1.89, N 2.07, N 2.08, B 2.17, N 2.28, Si 2.42, N 2.65", "guest's_Bader_charge_e": 1.3, "cell's_moment_μB": 5.0, "guest's_Hirshfeld_moment_μB": 4.13, "highest_filled_level": {"over_the_film's_valence_edge_eV": 0.16, "share_on_the_guest": 0.38}, "lowest_empty_level": {"over_the_film's_valence_edge_eV": 1.68, "share_on_the_guest": 0.46}, "film's_strain_energy_eV": 2.82, "atoms_within_3.6_Å_of_the_guest_xyz": "N -1.88 0.16 -0.14; N 1.34 -1.58 0.09; N 1.78 0.78 0.74; B 2.12 -0.34 -0.30; N -0.67 -1.78 -1.27; B -1.91 -1.14 -0.58; Si 0.66 2.32 0.23; B 0.28 -2.52 -0.40; N -0.83 2.22 1.19; H -0.98 -1.78 1.72; N 0.40 2.26 -1.50; Si -2.38 1.64 0.44; N -1.24 0.25 -3.02; H -2.04 0.63 -2.53; N 3.12 -0.20 -1.29; Si -0.86 -1.41 -2.98; N -0.86 -1.91 2.72; B 3.17 1.30 0.74; Si 2.41 -2.29 1.33"}, "hops": [{"top_eV": 1.68, "neighbours_at_the_top_Å": "N 2.02, N 2.14, N 2.28, B 2.67, N 2.70", "next_site_eV": 0.35, "neighbours_there_Å": "N 1.96, N 2.06, N 2.25, B 2.75", "guest_moves_Å": 1.7, "film's_largest_move_Å": 1.1, "lesser_sites_passed": 4}, {"top_eV": 2.28, "neighbours_at_the_top_Å": "N 1.94, N 2.13, N 2.29, N 2.40, B 2.46, N 2.48", "next_site_eV": 0.94, "neighbours_there_Å": "N 2.11, N 2.29, N 2.34, N 2.36, N 2.60", "guest_moves_Å": 4.8, "film's_largest_move_Å": 0.8, "lesser_sites_passed": 3}, {"top_eV": 1.7, "neighbours_at_the_top_Å": "N 2.20, N 2.21, N 2.27, N 2.30, B 2.38, N 2.60", "next_site_eV": 1.15, "neighbours_there_Å": "N 2.06, N 2.11, N 2.13, N 2.17, B 2.27", "guest_moves_Å": 4.2, "film's_largest_move_Å": 1.3, "lesser_sites_passed": 2}, {"top_eV": 3.02, "neighbours_at_the_top_Å": "N 1.89, N 2.07, N 2.08, B 2.17, N 2.28, Si 2.42, N 2.65", "next_site_eV": 0.89, "neighbours_there_Å": "N 2.05, N 2.17, N 2.19, N 2.33, N 2.44", "guest_moves_Å": 3.1, "film's_largest_move_Å": 1.4}, {"top_eV": 1.95, "neighbours_at_the_top_Å": "N 2.13, N 2.27, N 2.41", "next_site_eV": 0.85, "neighbours_there_Å": "N 2.06, N 2.17, N 2.18, N 2.32, N 2.45", "guest_moves_Å": 0.0, "film's_largest_move_Å": 0.9, "lesser_sites_passed": 4}, {"top_eV": 3.02, "neighbours_at_the_top_Å": "C 2.10, N 2.12, B 2.23", "next_site_eV": 1.99, "neighbours_there_Å": "N 1.97, N 2.13, N 2.17", "guest_moves_Å": 6.9, "film's_largest_move_Å": 1.4, "lesser_sites_passed": 2}], "film's_bonds_changed_at_the_end": {"broken": {"Si–N": 1}, "made": {"Si–N": 1}}, "lasting_change_in_the_film_eV": -0.06}}, "cell 3": {"search": "9 paths that a learned potential proposed, 350 pulls (51 of them drawing together atoms of the film that had lost a bond) and 13 bands met 113 sites and 46 converged saddles, in 14,086 force calls, of which the last 3,892 gained little or nothing.", "barrier_eV": {"r²SCAN": 2.79, "r²SCAN+rVV10": 2.81, "PBEsol": 2.72, "HSE06": 2.74, "DD-PBE0": 2.76}, "r²SCAN": {"lowest_site": {"film's_bonds_changed": {"broken": {"N–H": 1}, "made": {"B–H": 1}}, "neighbours_Å": "H 1.92, N 2.02, N 2.14, N 2.18, N 2.44", "guest's_Bader_charge_e": 1.38, "cell's_moment_μB": 5.0, "guest's_Hirshfeld_moment_μB": 4.38, "film's_strain_energy_eV": 4.07, "atoms_within_3.6_Å_of_the_guest_xyz": "H 1.10 0.75 1.38; N 0.08 0.92 -1.79; N 1.12 -1.82 0.04; N -1.26 0.95 1.50; N -2.38 -0.45 -0.29; B 0.08 -2.44 0.88; Si -2.44 1.25 0.25; N -0.40 -1.68 -2.40; Si 0.12 -0.17 -3.06; B 1.92 1.62 1.76; Si 0.90 -2.50 -1.63; Si -0.40 2.50 -1.84; N -1.79 2.49 -0.77; Si -2.57 -1.86 0.81; B -2.20 0.22 2.46; N -1.98 -1.24 2.39; B 2.55 -2.18 0.39; B 1.97 2.68 -0.63; C -1.27 -3.12 0.54; Si -0.59 2.24 2.51; N 2.64 2.15 0.52"}, "highest_top": {"distance_from_the_lowest_site_Å": 9.1, "film's_bonds_changed_since_then": {"made": {"Si–N": 1, "B–N": 1}}, "neighbours_Å": "N 2.11, N 2.16, B 2.35, B 2.39, C 2.39", "guest's_Bader_charge_e": 1.34, "cell's_moment_μB": 5.0, "guest's_Hirshfeld_moment_μB": 4.58, "lowest_empty_level": {"over_the_film's_valence_edge_eV": 1.05, "share_on_the_guest": 0.74}, "film's_strain_energy_eV": 4.57, "atoms_within_3.6_Å_of_the_guest_xyz": "N -1.72 -1.20 -0.23; N 2.09 0.16 -0.52; B -0.61 -2.16 -0.69; B 1.50 0.01 -1.86; C 0.49 -1.20 -2.01; H -1.50 1.87 -1.47; H -0.74 2.55 1.51; N -0.45 3.13 0.73; B 2.90 1.43 -0.51; B 1.88 -0.68 2.70; N 2.46 -1.56 1.69; C -0.13 -3.38 0.25; Si 3.31 -0.82 0.37; B -0.59 -1.16 -3.19; B 1.25 -2.56 -1.95; Si -2.90 -1.59 1.02; N -1.83 -0.48 -2.90; Si -2.52 -1.59 -1.81; N 1.76 1.04 -2.85; C 2.58 2.42 0.58"}, "hops": [{"top_eV": 0.39, "neighbours_at_the_top_Å": "N 2.03, H 2.08, N 2.14, N 2.15, N 2.40", "next_site_eV": 0.08, "neighbours_there_Å": "N 2.02, N 2.13, N 2.15, H 2.22, N 2.35", "guest_moves_Å": 0.1, "film's_largest_move_Å": 0.9}, {"top_eV": 2.05, "neighbours_at_the_top_Å": "N 2.10, N 2.34, C 2.52, N 2.61, Si 2.66", "next_site_eV": 1.19, "neighbours_there_Å": "N 2.12, N 2.28, N 2.30, N 2.42", "guest_moves_Å": 8.1, "film's_largest_move_Å": 1.2, "lesser_sites_passed": 5}, {"top_eV": 2.66, "neighbours_at_the_top_Å": "N 2.06, N 2.14, C 2.43", "next_site_eV": 2.31, "neighbours_there_Å": "N 2.14, N 2.15, C 2.22, N 2.48, B 2.65", "guest_moves_Å": 3.8, "film's_largest_move_Å": 1.2}, {"top_eV": 2.63, "neighbours_at_the_top_Å": "N 2.08, N 2.16, C 2.73", "next_site_eV": 0.62, "neighbours_there_Å": "N 2.02, N 2.08, N 2.12, N 2.29", "guest_moves_Å": 3.3, "film's_largest_move_Å": 1.5}, {"top_eV": 1.13, "neighbours_at_the_top_Å": "N 2.03, N 2.07, N 2.13, N 2.30", "next_site_eV": 0.91, "neighbours_there_Å": "N 2.03, N 2.07, N 2.14, N 2.35", "guest_moves_Å": 0.1, "film's_largest_move_Å": 0.7}, {"top_eV": 2.79, "top_is": "a site with next to no barrier beside it", "neighbours_at_the_top_Å": "N 2.11, N 2.16, B 2.35, B 2.39, C 2.39", "next_site_eV": 2.48, "neighbours_there_Å": "N 2.09, B 2.18, N 2.23, C 2.31", "guest_moves_Å": 3.5, "film's_largest_move_Å": 1.5, "lesser_sites_passed": 1}], "film's_bonds_changed_at_the_end": {"made": {"Si–N": 1, "B–N": 1}}, "lasting_change_in_the_film_eV": 0.0}}}, "doubts": ["Some of these results are doubtful; see the notes after them."], "notes_on_the_results": {"doubts": ["At the lowest site in cell 1, the guest binds to or undoes a flaw of the cell's own (N with 4 bonds, Si with 3 bonds, Si with 5 bonds), which may hold some of the charge, and may be rarer in a real film.", "In cell 1 the guest leaves the film damaged, so a lower way probably exists, which may be a collective one.", "In cell 3 a clearly lower chain also goes 10 Å, but was followed only as far as a shallow site, so the barrier may be too high."]}, "run_times": ["further relaxations at one charge, in r²SCAN at the searches' cutoff, in our DFT code, 3 runs (125 atoms): 97 to 161 s each on one H100.", "a stretch of the search for hops, in r²SCAN at the searches' cutoff, in our DFT code, 6 runs (125 atoms): 543 to 2,408 s each on one H100.", "searches for saddles and their ends with a learned potential, and not DFT, 6 runs (125 atoms): 333 to 646 s each on one shared H100.", "saddles from proposed paths, in r²SCAN at the searches' cutoff, in our DFT code, 3 runs (125 atoms): 429 to 608 s each on one H100.", "bands that could complete a lower chain, in r²SCAN at the searches' cutoff, in our DFT code, 2 runs (125 atoms): 90 to 103 s each on one H100.", "single points in r²SCAN, with the search for lower states, in our DFT code, 12 runs (124 to 125 atoms): 200 to 899 s each on 8 vCPUs (AMD EPYC 9755).", "single points in r²SCAN, then r²SCAN+rVV10, then PBEsol, with the search for lower states, in our DFT code, 9 runs (125 atoms): 195 to 263 s each on 8 vCPUs (AMD EPYC 9755).", "single points in HSE06, then DD-PBE0, with the search for lower states, in our DFT code, 9 runs (125 atoms): 26 to 30 s each on one H100.", "relaxations of the film with the guest taken out, in r²SCAN at the searches' cutoff, in our DFT code, 3 runs (124 atoms): 241 to 502 s each on 4 vCPUs (AMD EPYC 9755)."]}